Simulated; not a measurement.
{"formula": "Cs3Bi(AsO4)2", "space_group": "P-3m1", "property": "relaxed structure and formation energy", "method": {"name": "r²SCAN", "program": "dft", "known_error": "On oxides and halides in our tests, it missed measured formation enthalpies by 0.07 eV per atom and volumes by 1% on average. Its competing phases and elements may have used any of our builds. Put on one zero, their energies agreed within 0.13 meV per atom in nine of ten, but about one magnetic run in fifty ended in another state."}, "notes": ["A learned potential took the relaxation's first steps, and DFT finished it. No distortion of lower symmetry was looked for, except any that an order of spins or orbitals brings, so the crystal may be unstable against one.", "The values with spin–orbit coupling rest on a further run, with no atom moved. All the others leave it out. In our tests on four compounds of Pb, formation energies lay 0.12 eV per atom below measured enthalpies on average without the coupling, and 0.03 below with it.", "The hull is built from a list of measured and predicted phases of these elements, in the same method. Most of those were relaxed by a learned potential and then loosely by DFT, which in a few left the potential's cell as it was.", "Without spin–orbit coupling, which lowers free atoms of Tl, Pb, Bi and Po, the cohesive energy is too high.", "A label such as Cs1 counts that element's sites, in the structure's order.", "Our list of phases has no other structure of this formula, so none was compared.", "With spin–orbit coupling a gap in r²SCAN is usually too narrow, so it needn't be nearer the real one than the gap without."], "values": {"formation_energy_eV_per_atom": -1.692, "energy_above_hull_meV_per_atom": 0, "cohesive_energy_eV_per_atom": 4.04, "band_gap_eV": 3.21, "gap_is_direct": false, "least_direct_gap_eV": 3.52, "density_g_per_cm3": 5.34, "volume_Å3_per_atom": 19.68, "magnetic_order": "none", "formation_energy_with_spin_orbit_eV_per_atom": -1.651, "band_gap_with_spin_orbit_eV": 2.76, "least_direct_gap_with_spin_orbit_eV": 3.07, "dimensions_of_bonding": 3, "is_polar": false, "nearest_neighbours_Å": {"As–O": 1.66, "Bi–O": 2.34, "Cs–O": 2.87}, "neighbours": {"Cs1": "12 O (6 at 3.50 and 6 at 3.58 Å)", "Cs2": "7 O (1 at 2.87 and 6 at 3.14 Å) [6 more O at 3.79 to 3.89 Å]", "Bi": "6 O at 2.34 Å [BiO₆ octahedron]", "As": "4 O (1 at 1.66 and 3 at 1.71 Å) [AsO₄ tetrahedron]", "O1": "1 As at 1.66 Å and 4 Cs (1 at 2.87 and 3 at 3.58 Å)", "O2": "1 As at 1.71 Å, 1 Bi at 2.34 Å (As–O–Bi 163°) and 3 Cs (2 at 3.14 and 1 at 3.50 Å)"}, "shortest_distances_of_other_pairs_Å": {"Cs–As": 3.51}, "lowest_mixture_of_other_formulas": [{"formula": "Cs5As3O10", "space_group": "P2_12_12_1", "share_of_atoms": 0.748, "formation_energy_eV_per_atom": -1.785, "structure_is_by_analogy": true}, {"formula": "Bi24O33(AsO4)2", "space_group": "P222", "share_of_atoms": 0.169, "formation_energy_eV_per_atom": -1.328, "structure_is_by_analogy": true}, {"formula": "Cs3Bi5(AsO4)6", "space_group": "C2/c", "share_of_atoms": 0.084, "formation_energy_eV_per_atom": -1.536, "structure_is_by_analogy": true}], "energy_above_that_mixture_meV_per_atom": -6}, "structure": {"cell": {"a": 6.071, "c": 8.631}, "sites": [["Cs", "1a", 0, 0, 0], ["Cs", "2d", "1/3", "2/3", 0.249], ["Bi", "1b", 0, 0, 0.5], ["As", "2d", "1/3", "2/3", 0.7238], ["O", "2d", "1/3", "2/3", 0.9165], ["O", "6i", 0.1801, 0.8199, 0.6586]], "relaxed_in": "r²SCAN", "before_relaxation": {"source": "a calculated one from the Alexandria database", "space_group": "P-3m1", "cell": {"a": 6.122, "c": 8.867}, "sites": [["Cs", "1a", 0, 0, 0], ["Cs", "2d", "1/3", "2/3", 0.2408], ["Bi", "1b", 0, 0, 0.5], ["As", "2d", "1/3", "2/3", 0.7217], ["O", "2d", "1/3", "2/3", 0.913], ["O", "6i", 0.1776, 0.8224, 0.6594]]}}, "notes_on_the_results": {"notes": ["Through its 6 O, Bi shares corners with 6 As. Through its 4 O, As shares corners with 3 Bi. That count leaves out Cs.", "The formation energy is relative to bcc Cs, rhombohedral Bi, black As (not its usual form) and O₂ molecules.", "The relaxed crystal is itself among the listed phases, one from Alexandria.", "No moments survive from a start with parallel spins.", "The band gap is indirect, from H to A. The least direct gap lies at A.", "Without spin–orbit coupling, a wide gap in r²SCAN of an oxide of Bi is typically within about 10% of the measured edge of absorption."]}, "run_times": {"relaxation_and_ground_state": ["The learned potential PET-MAD, first guess at the structure, which DFT may not use (14 atoms): 17 s on 4 vCPUs (AMD EPYC).", "r²SCAN single point, 3 runs (14 atoms): from 7 s (36 k-points) to 14 s (144 k-points) on 4 vCPUs, summing to 34 s.", "r²SCAN relaxation (14 atoms, 36 k-points, 6 steps): 16 s on 4 vCPUs (AMD EPYC).", "r²SCAN single point with band energies, 2 runs (14 atoms, 36 k-points): 10 s (bands at 24 k-points) and 29 s (bands at 47 k-points) on 4 vCPUs.", "r²SCAN+SOC single point with band energies, 2 runs (14 atoms, 36 k-points): 9 s (bands at 10 k-points) and 10 s (with a search for the band edges over many further k-points) on 16 vCPUs (AMD EPYC).", "Together these used 12 vCPU-minutes."]}}